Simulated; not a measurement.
{"formula": "Zr3Rh2AuZn3", "space_group": "P-62m", "property": "electric field gradients and quadrupole couplings", "method": {"name": "r²SCAN", "program": "dft", "known_error": "These runs use's own PAW data, which differ from the ground state's."}, "notes": ["The gradients are for atoms at rest. Vzz is the tensor's principal value of largest size. A coupling is the size of eQVzz/h, for the isotope's tabulated quadrupole moment Q (Stone, IAEA, INDC(NDS)-0833, 2021).", "Spin–orbit coupling is left out, which can move the gradients at and beside Au. In our tests it moved some heavy elements' by next to nothing, and Bi's in Bi₂Se₃ by over half."], "caution": "Some of these results are doubtful; see the notes after them.", "structure": {"cell": {"a": 7.272, "c": 3.376}, "sites": [["Zr", "3f", 0.4054, 0, 0], ["Rh", "2d", "1/3", "2/3", 0.5], ["Au", "1a", 0, 0, 0], ["Zn", "3g", 0.7258, 0, 0.5]], "relaxed_in": "r²SCAN", "starting_structure": "a calculated one from the Open Quantum Materials Database"}, "values": {"sites": {"Zr": {"Vzz_1e21_V_per_m2": 3.65, "asymmetry": 0.64, "isotope": "91Zr", "quadrupole_coupling_size_MHz": 15.5, "highest_NQR_line_MHz": 4.36}, "Rh": {"Vzz_1e21_V_per_m2": 13.7, "asymmetry": 0.0}, "Au": {"Vzz_1e21_V_per_m2": 21.2, "asymmetry": 0.0, "Vzz_axis": "along c", "isotope": "197Au", "quadrupole_coupling_size_MHz": 281, "highest_NQR_line_MHz": 140}, "Zn": {"Vzz_1e21_V_per_m2": 2.9, "asymmetry": 0.74, "isotope": "67Zn", "quadrupole_coupling_size_MHz": 8.55, "highest_NQR_line_MHz": 2.36}}}, "ground_state": {"method": "r²SCAN", "program": "dft", "energy_above_hull_meV_per_atom": 15, "magnetic_order": "none"}, "notes_on_the_results": {"notes": ["By Löwdin's projections in the DFT code, Au's d orbitals hold 9.67 electrons, and dxy + dx²−y² − (dxz + dyz)/2 − dz² is −0.06, with z along the axis of Vzz. These counts move charge from anions to cations, so they compare only between sites with like neighbours, and to about 0.03 electron. A positive imbalance makes Vzz more positive, but uneven p orbitals, which aren't counted, often outweigh it.", "The gradient at Au is less sure than the known error says. Those of linear gold(I) were 11 to 38% too small, and those of square-planar gold(III) up to 1.9 mm/s off, most of all where the measured one is near zero.", "At Zr, Rh and Zn, a coarser mesh of k-points may change the gradient by up to a quarter, or by 0.04 × 10²¹ V/m² where it is small."]}, "run_times": {"this_property": ["r²SCAN single point with electric field gradients (9 atoms, 3,456 k-points): 71 s on 4 vCPUs (Intel Xeon).", "r²SCAN single point with electric field gradients on a coarser k-mesh as a check (9 atoms, 1,539 k-points): 57 s on 4 vCPUs (Intel Xeon).", "r²SCAN single point (9 atoms, 735 k-points): 34 s on 4 vCPUs (AMD EPYC).", "Together these used 11 vCPU-minutes."]}}